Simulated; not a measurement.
{"formula": "VSn2", "space_group": "I4/mcm", "property": "magnetocrystalline anisotropy and orbital moments", "method": {"name": "r²SCAN with spin–orbit coupling, in the projected form, by second variation, summed by tetrahedra", "program": "dft", "known_error": "On 20 ferromagnetic metals in our tests, given their measured structures and orders, it had the measured easy direction for 16 and the anisotropy constant within a factor of two for 10, but another order can reverse its sign. r²SCAN has no unique form for spins that can tilt. On 60 random magnets with small cells, in the DFT code but with smearing, older PAW data and coarser k-meshes, the spin–orbit part in its multicollinear form, which we trust less, differed from the projected form's by a median of 21%, and had the other sign for 6. In the projected form, second variation came within 10% of self-consistent runs for 56 of the 58 of those that had both."}, "notes": ["The anisotropy is for 0 K, and includes the dipolar energy. We haven't tested the orbital moments against measurements.", "The remaining notes are on the crystal's structure and ground state.", "r²SCAN puts grey tin, the reference for Sn, about 0.1 eV per atom too far below white tin, the metal (against the real difference in Mehl et al., arXiv:2010.07168). So a metal's formation energy can be about 0.1 eV too high for each Sn atom, as our fit to measured intermetallics also finds, with a wide scatter. That changes its energy above the hull only where elemental Sn is a competing phase.", "r²SCAN can give a metal moments that are too large, or that the real one lacks, and can choose the wrong order.", "r²SCAN's large moments on V made several metals' volumes over 5% too large in our tests."], "values": {"anisotropy_constant_MJ_per_m3": 0.3, "anisotropy_energy_meV_per_magnetic_atom": 0.12, "easy_axis": "c", "direction_is_clear_of_the_k_point_error": true, "orbital_moments_μB": {"spins along c": {"V": -0.043}, "spins along a": {"V": -0.032}}}, "structure": {"cell": {"a": 6.774, "c": 5.473}, "sites": [["V", "4a", 0, 0, 0.25], ["Sn", "8h", 0.1624, 0.6624, 0]], "relaxed_in": "r²SCAN", "starting_structure": "a calculated one from the Alexandria database"}, "ground_state": {"method": "r²SCAN", "program": "dft", "energy_above_hull_meV_per_atom": 4, "magnetic_order": "antiferromagnetic"}, "notes_on_the_results": {"notes": ["In the calculated order, spins are opposed in all of the V–V pairs at 2.74 Å. The real crystal's pattern can be another.", "Spin–orbit coupling is added to the collinear state by second variation. In r²SCAN the spin moments within atomic spheres are V ±2.07 μB.", "The easy axis is c. Spins at right angles to it, along a, cost 0.117 meV per magnetic atom more, so K = 0.298 MJ/m³, to within about 0.012 from the k-points and how they are summed.", "In meV per magnetic atom, the energy along a less that along c is made of +0.156 from spin–orbit coupling in second variation with smearing, +0.004 from removing the smearing and −0.043 from the dipolar fields between the atoms (without a sample's shape). Half the change in each element's spin–orbit energy is V +0.021, Sn +0.127. That splits what two elements cause together equally between them, and would add up to the first part if second order were exact.", "Orbital moments are means over a site's atoms, projected on orthogonalised (Löwdin) atomic orbitals, in second variation, and positive where parallel to the atom's spin.", "The dipolar part is summed over the spin density of the run without spin–orbit coupling. It leaves out each atom's field on itself, taking an atom to be all the points that lie nearest to it. With touching spheres as the atoms, it would be −0.047 meV per magnetic atom, in place of −0.043.", "In its projected form, r²SCAN sees the spin density only along the direction that is being tested, so a tilt of the spins away from that direction has no exchange field.", "The finest k-mesh has 1,792 points. The directions' energies are summed on it by tetrahedra, which have no smearing but converge more slowly with the k-mesh. The density, the spin and orbital moments and the elements' shares have a Gaussian smearing of 0.1 eV. The PAW data and the cutoff, of 429 eV, are the defaults of the DFT code."]}, "run_times": {"this_property": ["r²SCAN single point (12 atoms, 224 k-points, spin-polarised): 29 s on 4 vCPUs (Intel Xeon).", "NumPy and SciPy, dipolar sum over the spin density: 6 s on 4 vCPUs (Intel Xeon).", "r²SCAN single point with force-theorem magnetic anisotropy, continued from the converged state (12 atoms, 224 k-points, 1,792-point k-mesh for the non-self-consistent bands, spin-polarised): 9.6 min on 4 vCPUs (Intel Xeon).", "Together these used 41 vCPU-minutes."]}}